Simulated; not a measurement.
{"material": "amorphous Al₀.₉P₀.₁O₁.₆ on 4H-SiC", "family": "amorphous insulators on GaN and silicon carbide", "design": {"channel": "4H-SiC", "host": "Al", "guest": "P", "share": 0.1, "nitrogen": 0}, "what": "one cell of amorphous Al₀.₉P₀.₁O₁.₆", "formula": "Al43O77P5", "method": "Quenched from the melt with the learned potential PET-MAD, which also gave the vibrations, and relaxed with its cell in r²SCAN (our DFT code). The gap with vibrations is from one snapshot, so its difference from the gap at rest is noisy. A gap is at Γ. It passes over one filled level for every 20 anions, and up to as many empty ones that are spread over fewer than ten atoms. Our DFT code is version 0.2.0, and VASP is version 6.6.1, in our patched build r10. PET-MAD gives forces in two ways, as the gradient of its energy and by a quicker direct prediction, which needn't agree with it. This cell was quenched with the gradient, and the glasses in the method's own check against measurements with the direct forces. The optical permittivity is from r²SCAN in VASP.", "check_against_measurements": {"summary": "Barriers for holes were compared with 18 photoemission values from three groups, mostly of simple oxides on GaN. A change of insulator within one group's values was 0.63 eV off, against 1.03 eV for predicting no change, but among the metal oxides alone it was hardly better than predicting no change. Barriers for electrons failed the same check (1.6 eV off, no better than no change), and oxynitrides, the interface's own dipole and the other properties are unchecked.", "properties": {"barrier for holes": {"bar": "missed, with an error in a change of 0.63 eV, where 0.5 was allowed and predicting no change gives 1.03", "least_change_taken_as_resolved": "0.65 eV"}}, "failed": {"barrier for electrons": "an error in a change of 1.63 eV, against a bar of 0.50 and 1.60 for predicting no change"}}, "known_limit": "Against 12 measured cases on GaN and SiC, ten of this method's conduction edges were within about 0.8 eV, as often high as low. MgO's was about 3 eV too low, and that of an oxide of Al and Ti 1.5 eV too high. So a change in the barrier for electrons between insulators was no better than predicting none.", "caveats": ["By our own rule, a cell is partly crystallised if its cations' strongest Bragg peak is over half a perfect crystal's. Glassy ones have 0.15 to 0.4 of it, and some lie between.", "The hybrid's gaps of these glasses can miss those of real films by about 2 eV either way. Silica's is 9.9 eV against a measured 8.9 (Afanas'ev and Stesmans, 2000), and MgO's barriers on GaN are 2.3 eV for holes and 0.1 for electrons, against a measured 1.2 and 2.8 (Supardan and colleagues, 2019)."], "quench_ps": 13.8, "partly_crystallised": false, "density_g_cm3": 2.733, "optical_permittivity_zz": 2.496, "gap_ev": {"r2scan": 4.556, "hse06": 5.647, "dielectric_dependent_pbe0": 7.918, "dielectric_dependent_pbe0_with_vibrations": 7.785}, "cations": {"Al": {"anions_around": 4.442, "median_bond_angstrom": 1.803}, "P": {"anions_around": 4.0, "median_bond_angstrom": 1.523}}, "largest_force_left_ev_angstrom": 0.05, "structure_from_learned_potential": {"lattice_angstrom": [[11.58, 0.0, 0.0], [0.0, 11.58, 0.0], [0.0, 0.0, 11.58]], "sites_fractional": [["O", 0.2321, 0.2877, 0.3155], ["O", 0.2792, 0.1958, 0.8569], ["O", 0.8541, 0.7729, 0.2064], ["O", 0.2824, 0.4507, 0.7259], ["Al", 0.519, 0.0842, 0.5477], ["P", 0.4722, 0.0945, 0.3107], ["Al", 0.6966, 0.8425, 0.4919], ["Al", 0.989, 0.9113, 0.0093], ["O", 0.5539, 0.7904, 0.5279], ["O", 0.1174, 0.4371, 0.4099], ["Al", 0.8479, 0.016, 0.826], ["P", 0.4958, 0.0675, 0.9668], ["P", 0.497, 0.6791, 0.4873], ["O", 0.4158, 0.5843, 0.878], ["O", 0.363, 0.4285, 0.4825], ["O", 0.0735, 0.3021, 0.7475], ["O", 0.3812, 0.6641, 0.5482], ["Al", 0.0783, 0.6166, 0.7011], ["Al", 0.0374, 0.0348, 0.501], ["Al", 0.0419, 0.5404, 0.4864], ["O", 0.0468, 0.5616, 0.85], ["Al", 0.9468, 0.6754, 0.135], ["Al", 0.8459, 0.2807, 0.888], ["Al", 0.0578, 0.0471, 0.2367], ["O", 0.2773, 0.9878, 0.7797], ["Al", 0.6105, 0.5194, 0.6574], ["Al", 0.3526, 0.686, 0.2738], ["Al", 0.7184, 0.9597, 0.0736], ["O", 0.637, 0.6424, 0.1751], ["O", 0.9791, 0.9929, 0.3567], ["O", 0.6004, 0.9883, 0.9764], ["O", 0.9322, 0.9144, 0.7584], ["O", 0.4156, 0.9776, 0.3408], ["Al", 0.6333, 0.1655, 0.7747], ["O", 0.0502, 0.1939, 0.204], ["O", 0.269, 0.7854, 0.3686], ["O", 0.968, 0.7213, 0.6927], ["O", 0.4975, 0.1091, 0.832], ["Al", 0.7029, 0.5077, 0.1712], ["P", 0.5007, 0.6779, 0.843], ["O", 0.7559, 0.9051, 0.357], ["O", 0.2092, 0.0329, 0.2422], ["O", 0.4799, 0.676, 0.3571], ["Al", 0.235, 0.9923, 0.6184], ["Al", 0.0314, 0.4092, 0.8599], ["Al", 0.5421, 0.7391, 0.0976], ["Al", 0.2238, 0.3094, 0.7576], ["O", 0.0399, 0.1879, 0.438], ["Al", 0.8857, 0.4747, 0.294], ["O", 0.2102, 0.5905, 0.011], ["O", 0.2142, 0.8251, 0.9144], ["O", 0.86, 0.5429, 0.1558], ["O", 0.4863, 0.1623, 0.4225], ["O", 0.1952, 0.3931, 0.9097], ["O", 0.8749, 0.4048, 0.8073], ["O", 0.9209, 0.3356, 0.3371], ["O", 0.6411, 0.9905, 0.521], ["O", 0.5251, 0.4047, 0.6821], ["Al", 0.2293, 0.9792, 0.9252], ["O", 0.4032, 0.7423, 0.1475], ["Al", 0.2684, 0.4278, 0.3726], ["Al", 0.8941, 0.2342, 0.4539], ["Al", 0.3048, 0.2957, 0.9674], ["O", 0.8995, 0.0857, 0.5844], ["O", 0.5899, 0.0714, 0.2575], ["O", 0.4042, 0.162, 0.2226], ["O", 0.6419, 0.8494, 0.1482], ["Al", 0.0758, 0.3018, 0.3327], ["O", 0.73, 0.4777, 0.3219], ["O", 0.9071, 0.5612, 0.4192], ["O", 0.8392, 0.9572, 0.97], ["O", 0.9052, 0.1581, 0.8167], ["O", 0.392, 0.0421, 0.6152], ["O", 0.5787, 0.5759, 0.5157], ["Al", 0.2737, 0.5311, 0.863], ["O", 0.0035, 0.5013, 0.6288], ["O", 0.7966, 0.0266, 0.1891], ["O", 0.566, 0.7205, 0.95], ["Al", 0.2566, 0.1797, 0.2151], ["Al", 0.2855, 0.806, 0.7756], ["O", 0.4347, 0.7802, 0.7896], ["O", 0.3311, 0.2499, 0.6608], ["Al", 0.1677, 0.5465, 0.1558], ["O", 0.6587, 0.3999, 0.082], ["O", 0.891, 0.2943, 0.5954], ["O", 0.0903, 0.0125, 0.9642], ["O", 0.7204, 0.708, 0.4036], ["O", 0.9985, 0.7529, 0.0028], ["Al", 0.888, 0.9121, 0.2628], ["Al", 0.0755, 0.2914, 0.0883], ["O", 0.3777, 0.0146, 0.9889], ["Al", 0.9908, 0.1836, 0.6817], ["Al", 0.3608, 0.1224, 0.7472], ["Al", 0.7437, 0.5649, 0.4509], ["Al", 0.7448, 0.0891, 0.5827], ["O", 0.6137, 0.1797, 0.6259], ["O", 0.1092, 0.0869, 0.642], ["O", 0.2833, 0.5457, 0.2648], ["Al", 0.2687, 0.9403, 0.3512], ["Al", 0.3883, 0.3911, 0.6235], ["O", 0.7667, 0.1545, 0.426], ["O", 0.0095, 0.8844, 0.5562], ["Al", 0.5732, 0.3175, 0.9955], ["O", 0.2234, 0.2376, 0.0788], ["O", 0.0716, 0.6472, 0.2067], ["O", 0.9723, 0.3163, 0.9781], ["O", 0.4348, 0.3634, 0.9628], ["O", 0.524, 0.1741, 0.036], ["Al", 0.8748, 0.4301, 0.6579], ["Al", 0.1248, 0.6909, 0.9308], ["O", 0.5913, 0.632, 0.7573], ["O", 0.0907, 0.4145, 0.1724], ["O", 0.2465, 0.8379, 0.6299], ["Al", 0.7225, 0.0536, 0.323], ["O", 0.6884, 0.2583, 0.8865], ["O", 0.725, 0.048, 0.7458], ["Al", 0.249, 0.7366, 0.5178], ["Al", 0.7099, 0.7567, 0.2574], ["P", 0.9287, 0.8385, 0.6483], ["O", 0.2094, 0.6635, 0.7832], ["O", 0.1363, 0.6432, 0.5465], ["O", 0.0008, 0.9331, 0.1572], ["O", 0.8036, 0.8312, 0.6021], ["O", 0.1935, 0.9917, 0.4691], ["O", 0.7548, 0.5043, 0.5997]]}, "structure_after_r2scan": {"lattice_angstrom": [[11.448, -0.144, 0.005], [-0.144, 11.696, 0.099], [0.005, 0.099, 11.559]], "sites_fractional": [["O", 0.2334, 0.2923, 0.3151], ["O", 0.2808, 0.1989, 0.8572], ["O", 0.8551, 0.7703, 0.2111], ["O", 0.2842, 0.4523, 0.7231], ["Al", 0.5218, 0.084, 0.5478], ["P", 0.4762, 0.0987, 0.3099], ["Al", 0.6958, 0.8425, 0.4931], ["Al", 0.9889, 0.9067, 0.0111], ["O", 0.552, 0.7893, 0.5282], ["O", 0.1183, 0.4386, 0.4105], ["Al", 0.8489, 0.0114, 0.8271], ["P", 0.4941, 0.067, 0.9676], ["P", 0.4943, 0.6788, 0.4878], ["O", 0.4144, 0.5875, 0.8791], ["O", 0.3679, 0.4307, 0.4809], ["O", 0.0737, 0.3018, 0.7454], ["O", 0.3758, 0.6637, 0.5472], ["Al", 0.0753, 0.6179, 0.6993], ["Al", 0.0377, 0.0376, 0.5003], ["Al", 0.0428, 0.5401, 0.4851], ["O", 0.0458, 0.5589, 0.8485], ["Al", 0.9469, 0.6751, 0.1389], ["Al", 0.8479, 0.2745, 0.8881], ["Al", 0.0558, 0.0499, 0.2338], ["O", 0.2769, 0.9885, 0.7796], ["Al", 0.6106, 0.522, 0.6609], ["Al", 0.3502, 0.69, 0.2734], ["Al", 0.7186, 0.9574, 0.074], ["O", 0.6342, 0.6393, 0.1747], ["O", 0.9781, 0.995, 0.3565], ["O", 0.6001, 0.9915, 0.9796], ["O", 0.9321, 0.9112, 0.7607], ["O", 0.4152, 0.9828, 0.3403], ["Al", 0.6361, 0.1589, 0.7762], ["O", 0.046, 0.1956, 0.2033], ["O", 0.2686, 0.7897, 0.3669], ["O", 0.9664, 0.7213, 0.6939], ["O", 0.4961, 0.1073, 0.8321], ["Al", 0.6989, 0.5062, 0.1722], ["P", 0.5019, 0.6809, 0.8423], ["O", 0.7535, 0.9047, 0.3574], ["O", 0.2087, 0.0396, 0.2419], ["O", 0.4786, 0.6782, 0.357], ["Al", 0.2351, 0.9936, 0.6173], ["Al", 0.0316, 0.4075, 0.8567], ["Al", 0.5418, 0.7367, 0.0963], ["Al", 0.2254, 0.311, 0.7572], ["O", 0.04, 0.1909, 0.4374], ["Al", 0.8812, 0.4739, 0.2963], ["O", 0.2075, 0.5886, 0.0094], ["O", 0.2134, 0.8219, 0.9121], ["O", 0.8582, 0.5435, 0.1584], ["O", 0.4954, 0.1631, 0.4216], ["O", 0.1962, 0.3929, 0.9076], ["O", 0.874, 0.3985, 0.8051], ["O", 0.9186, 0.3368, 0.3369], ["O", 0.6402, 0.9883, 0.524], ["O", 0.5267, 0.4046, 0.6858], ["Al", 0.2293, 0.9738, 0.9247], ["O", 0.4015, 0.7433, 0.145], ["Al", 0.2705, 0.4302, 0.3728], ["Al", 0.8938, 0.2342, 0.4535], ["Al", 0.3074, 0.2975, 0.9667], ["O", 0.9013, 0.0847, 0.5864], ["O", 0.5927, 0.0739, 0.254], ["O", 0.4083, 0.1698, 0.2248], ["O", 0.6424, 0.8456, 0.1491], ["Al", 0.0751, 0.3054, 0.3296], ["O", 0.7245, 0.4777, 0.3245], ["O", 0.9062, 0.5598, 0.4188], ["O", 0.839, 0.9513, 0.9711], ["O", 0.9064, 0.1542, 0.8175], ["O", 0.3908, 0.0484, 0.6145], ["O", 0.5748, 0.5773, 0.5189], ["Al", 0.2714, 0.5324, 0.8588], ["O", 0.0027, 0.5007, 0.6283], ["O", 0.7993, 0.0244, 0.1873], ["O", 0.5692, 0.7229, 0.9486], ["Al", 0.2596, 0.1855, 0.2173], ["Al", 0.2866, 0.8066, 0.7741], ["O", 0.4372, 0.7821, 0.7876], ["O", 0.3304, 0.2529, 0.6594], ["Al", 0.1677, 0.5464, 0.1554], ["O", 0.6609, 0.3966, 0.084], ["O", 0.8879, 0.2924, 0.5941], ["O", 0.0907, 0.008, 0.9625], ["O", 0.7206, 0.7072, 0.4062], ["O", 0.9974, 0.7503, 0.0045], ["Al", 0.8879, 0.9098, 0.2648], ["Al", 0.0762, 0.2933, 0.088], ["O", 0.3753, 0.0107, 0.991], ["Al", 0.993, 0.1819, 0.6812], ["Al", 0.3584, 0.1259, 0.7462], ["Al", 0.7417, 0.5646, 0.4519], ["Al", 0.7463, 0.0858, 0.5844], ["O", 0.619, 0.1776, 0.627], ["O", 0.1124, 0.0887, 0.641], ["O", 0.2839, 0.5483, 0.2646], ["Al", 0.2667, 0.944, 0.3492], ["Al", 0.3903, 0.3925, 0.6223], ["O", 0.7682, 0.1501, 0.4252], ["O", 0.0098, 0.8868, 0.5581], ["Al", 0.5758, 0.3151, 0.9953], ["O", 0.2247, 0.2417, 0.0804], ["O", 0.0739, 0.6458, 0.2077], ["O", 0.973, 0.3142, 0.9771], ["O", 0.4395, 0.3654, 0.9627], ["O", 0.5196, 0.1736, 0.035], ["Al", 0.8725, 0.4258, 0.6558], ["Al", 0.1226, 0.6884, 0.9299], ["O", 0.5921, 0.6349, 0.7571], ["O", 0.0909, 0.4134, 0.1736], ["O", 0.249, 0.8405, 0.6284], ["Al", 0.7255, 0.0523, 0.3207], ["O", 0.6899, 0.2513, 0.8885], ["O", 0.7243, 0.0421, 0.748], ["Al", 0.2477, 0.7414, 0.5169], ["Al", 0.7079, 0.7523, 0.2589], ["P", 0.928, 0.8381, 0.6504], ["O", 0.2093, 0.6642, 0.78], ["O", 0.1324, 0.6476, 0.5443], ["O", 0.0025, 0.9314, 0.1586], ["O", 0.8017, 0.83, 0.6046], ["O", 0.1932, 0.9931, 0.4679], ["O", 0.754, 0.5044, 0.6005]]}, "run_times": ["r²SCAN and HSE06 on the channel's crystal in our DFT code (8 atoms): 8 s on 16 vCPUs (Intel Xeon).", "melt and quench of the insulator on the channel with PET-MAD, 10 runs (294 atoms): 585 to 1,849 s each on 16 vCPUs (AMD EPYC, Intel Xeon).", "r²SCAN relaxation of the stack in our DFT code, 10 runs (390 atoms): 152 to 648 s each on 16 vCPUs (Intel Xeon).", "melt, quench and vibrations of the glass with PET-MAD, on its energy's gradient, 6 runs (125 atoms): 3,792 to 4,442 s each on 4 vCPUs (AMD EPYC).", "r²SCAN relaxation of the glass in our DFT code, 6 runs (125 atoms): 90 to 235 s each on 16 vCPUs (AMD EPYC, Intel Xeon).", "levels of the glass in our DFT code, once with HSE06 and twice with dielectric-dependent PBE0, 6 runs (125 atoms): 140 to 369 s each on 16 vCPUs (AMD EPYC, Intel Xeon)."]}